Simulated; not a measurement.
{"formula": "NaCrSnS4", "space_group": "Pm", "property": "orbital make-up of the electronic states", "method": {"name": "r²SCAN, with Löwdin's projections of the states", "program": "our DFT code", "known_error": "In our tests on 61 crystals, our DFT code and VASP agreed within 0.05 eV on a centre and 1 point on a share nine times in ten, but another choice of orbitals often changes a share by 10 to 60% of itself, and typically moves a centre by 0.1 eV, or by 0.3 for an early metal's d and 0.7 for a metal's p."}, "notes": ["Our DFT code projects the states on free atoms' orbitals, made orthogonal by Löwdin's method, and our own script averages over energy, so counts and shares are approximate.", "A shell's centre is the mean energy of the middle 80% of its filled states, over all its element's atoms, and its marks are the means around their 10% and 90% points. Its count includes its share of the bonds, so a formally empty shell has one too.", "Energies are from the valence-band top, and states are counted down to −17 eV. A shell may have gaps between its marks, so its centre is a mean and needn't be a level. Weight in a distant band can pull a mark far out, and the centre too.", "The shares of the highest filled and the lowest empty state are means over any states that are degenerate with them. Those within 0.3 eV can differ, since a flatter band nearby can outweigh that state.", "The rest of the states lies in shells that aren't named, such as most elements' outer s, or in no orbital, as between the atoms. Most metals' empty p shells aren't projected on, so their neighbours' counts and shares take in part of that weight.", "These states are calculated without spin–orbit coupling, which would split Sn 5p.", "The remaining notes are on the crystal's structure and ground state.", "r²SCAN can choose the wrong magnetic order, or give one to a crystal that really has none."], "caution": "The crystal's structure or ground state is in some doubt; see the notes after the results.", "values": {"filled_shells": {"Cr 3d": {"electrons_per_atom": 4.6, "centre_eV": -1.77, "lower_mark_eV": -4.8, "upper_mark_eV": -0.5}, "Sn 5s": {"electrons_per_atom": 1.2, "centre_eV": -7.75, "lower_mark_eV": -13.5, "upper_mark_eV": -4.4}, "Sn 5p": {"electrons_per_atom": 2.0, "centre_eV": null, "lower_mark_eV": null, "upper_mark_eV": -1.9}, "S 3p": {"electrons_per_atom": 4.7, "centre_eV": -2.22, "lower_mark_eV": -4.6, "upper_mark_eV": -0.5}}, "shares_within_0.3_eV_of_the_valence_band_top_percent": {"S 3p": 77, "Cr 3d": 19, "Sn 5p": 1, "the rest": 2}, "shares_within_0.3_eV_of_the_conduction_band_bottom_percent": {"S 3p": 39, "Sn 5s": 31, "Cr 3d": 21, "Sn 5p": 2, "the rest": 7}, "shares_of_the_highest_filled_state_percent": {"S 3p": 77, "Cr 3d": 21, "Sn 5p": 1, "the rest": 2}, "shares_of_the_lowest_empty_state_percent": {"S 3p": 41, "Sn 5s": 31, "Cr 3d": 20, "Sn 5p": 1, "the rest": 7}}, "structure": {"cell": {"a": 6.212, "b": 3.627, "c": 7.22, "beta": 107.78}, "sites": [["Na", "1a", 0, 0, 0], ["Cr", "1a", 0.1444, 0, 0.5112], ["Sn", "1b", 0.6436, 0.5, 0.4997], ["S", "1a", 0.5402, 0, 0.7077], ["S", "1a", 0.7563, 0, 0.2985], ["S", "1b", 0.0587, 0.5, 0.7053], ["S", "1b", 0.224, 0.5, 0.3127]], "relaxed_in": "r²SCAN", "starting_structure": "a calculated one, made by putting other elements into a structure from the Materials Project or the Crystallography Open Database and relaxing it with the learned potential PET-OMat"}, "ground_state": {"method": "r²SCAN", "program": "our DFT code", "energy_above_hull_meV_per_atom": 7, "magnetic_order": "antiferromagnetic"}, "notes_on_the_results": {"notes": ["Part of Sn 5p lies far down, among the s bands, which pull its lower mark down to −12.6 eV, and can pull its centre too, which comes out at −6.08 eV, so neither is given as a value.", "The remaining notes are on the crystal's structure and ground state.", "The crystal lies 7 meV per atom above another structure of this formula, one from our own calculations in space group P2/m.", "Without a U, the gap in r²SCAN of a compound with moments on an open d shell can be several times too narrow."]}, "run_times": {"this_property": ["Our DFT code, r²SCAN single point with density of states (14 atoms, 84 k-points, 600-point k-mesh for the density of states, spin-polarised): 57 s on 16 vCPUs (AMD EPYC)."]}}